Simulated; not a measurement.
{"formula": "TiS2", "space_group": "R-3m", "property": "Bader charges", "method": {"name": "r²SCAN+rVV10, with Bader's analysis of the density", "program": "our DFT code", "known_error": "In our tests on over 100 crystals, our DFT code's and VASP's mean charges of an element differed by 0.01 e in the median, and by about 0.3 e at most, in perchlorates, where our DFT code's match a calculation with all the electrons."}, "notes": ["A Bader charge is not an oxidation state: in a salt it's usually smaller, and in an alloy it also counts how the atoms share the space.", "Our own script averages the atoms' charges, and gives any maximum of the density on a bond between two like atoms of a non-metal or metalloid to those atoms.", "The remaining notes are on the crystal's structure and ground state.", "A crystal with this formula and space group has been made, but this one began from another, predicted structure, and needn't have the same arrangement of atoms."], "caution": "The crystal's structure or ground state is in some doubt; see the notes after the results.", "structure": {"cell": {"a": 3.411, "c": 35.03}, "sites": [["Ti", "6c", 0, 0, 0.0819], ["S", "6c", 0, 0, 0.2112], ["S", "6c", 0, 0, 0.3752]], "relaxed_in": "r²SCAN+rVV10", "starting_structure": "a calculated one from the Alexandria database"}, "values": {"mean_charges_e": {"Ti": 1.86, "S": -0.93}, "mean_basin_volumes_Å3": {"Ti": 8.6, "S": 25.1}}, "ground_state": {"method": "r²SCAN+rVV10", "program": "our DFT code", "energy_above_hull_meV_per_atom": 5, "magnetic_order": "none"}, "notes_on_the_results": {"notes": ["The remaining notes are on the crystal's structure and ground state.", "The crystal lies 5 meV per atom above another structure of this formula, one from the Materials Project in space group P-3m1.", "In r²SCAN+rVV10, a gap as narrow as this crystal's is often half the real one, or less."]}, "run_times": {"this_property": ["Our DFT code, r²SCAN+rVV10 single point with Bader charges (6 atoms, 432 k-points): 13 s on 4 vCPUs (AMD EPYC)."]}}